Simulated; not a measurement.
{"formula": "Y2CdSe4", "space_group": "Fd-3m", "property": "dielectric response", "method": {"name": "r²SCAN perturbation theory for the field, and r²SCAN+rVV10 finite displacements for the vibrations, at 0 K", "program": "dft", "known_error": "In our tests against measurements, in r²SCAN, electronic permittivities of main-group and closed-shell compounds were typically 4% too high (65 crystals), and static ones under 20 were 4% off (85, mostly measured at room temperature)."}, "notes": ["In our tests on crystals that have gaps under 1.5 eV and no Pb or Bi, the electronic permittivity was up to 40% off.", "The indices and the reflectance, at normal incidence, hold well below the gap and above the vibrations, and the polarisability is by Clausius and Mossotti's relation.", "Tensors have x along a and y in the plane of a and b, and a Born tensor is that of the atom at its site's listed position, with a row for each direction of the field.", "The listed frequencies are harmonic, at Γ and transverse, with each degenerate set given once. Stability away from Γ wasn't calculated."], "caution": "Some of these results are doubtful; see the notes after them.", "structure": {"origin_choice": 2, "cell": {"a": 11.681}, "sites": [["Y", "16c", 0, 0, 0], ["Cd", "8b", 0.375, 0.375, 0.375], ["Se", "32e", 0.2439, 0.2439, 0.2439]], "relaxed_in": "r²SCAN+rVV10", "starting_structure": "a calculated one from the Materials Project"}, "values": {"static_permittivity": 13.5, "electronic_permittivity": 6.39, "ionic_permittivity": 7.07, "refractive_index": 2.53, "principal_refractive_indices": [2.527, 2.527, 2.527], "birefringence": 0.0, "reflectance_below_the_gap": 0.188, "electronic_polarisability_Å3_per_formula_unit": 30.5, "static_permittivity_tensor": [[13.5, 0, 0], [0, 13.5, 0], [0, 0, 13.5]], "electronic_permittivity_tensor": [[6.39, 0, 0], [0, 6.39, 0], [0, 0, 6.39]], "born_charges_e": [{"site": "Y", "mean": 3.66, "tensor": [[3.66, 0.4, 0.4], [0.4, 3.66, 0.4], [0.4, 0.4, 3.66]]}, {"site": "Cd", "mean": 2.7}, {"site": "Se", "mean": -2.51, "tensor": [[-2.51, -0.26, -0.26], [-0.26, -2.51, -0.26], [-0.26, -0.26, -2.51]]}], "infrared_active_frequencies_cm-1": [62, 156, 160, 215], "permittivity_that_each_adds": [1.11, 0.03, 5.16, 0.78], "other_optical_frequencies_cm-1": [47, 84, 87, 121, 123, 150, 157, 169, 171, 186, 207, 238], "highest_polar_longitudinal_frequency_cm-1": 246}, "ground_state": {"method": "r²SCAN+rVV10", "program": "dft", "energy_above_hull_meV_per_atom": 3, "magnetic_order": "none"}, "notes_on_the_results": {"notes": ["The least direct gap is only 1.05 eV in r²SCAN+rVV10, whose gaps are usually too narrow, so the electronic permittivity and the figures that grow with it may be too large. In our tests r²SCAN's ε∞ was 7% above measurement in GaAs, but 29% in Cu₂O, whose band edge has d states.", "Of the 7.07 that the ions add to the mean permittivity, 5.16 comes from the vibration at 160 cm⁻¹ (kinetic energy 61% Y and 32% Se), 1.11 from that at 62 cm⁻¹ (42% Cd, 39% Se and 19% Y) and 0.78 from that at 215 cm⁻¹ (67% Y and 33% Se). The polar vibrations' mean frequency, weighted by what each adds and taken over inverse squares, is 118 cm⁻¹.", "The lowest optical vibration's kinetic energy is 52% Se and 48% Y, and the highest one's 69% Y and 31% Se.", "The structure's symmetry forbids piezoelectricity.", "The remaining notes are on the crystal's structure and ground state.", "At its size, the gap in r²SCAN+rVV10 is typically 20 to 40% too narrow, by our tests, and can be under half the real one."]}, "run_times": {"this_property": ["r²SCAN+rVV10 finite-difference Γ-point phonons with their ground state (14 atoms, 4×4×4 k-mesh): 42 s on 16 vCPUs (AMD EPYC).", "r²SCAN DFPT permittivity and Born charges with their ground state (14 atoms, 4×4×4 k-mesh, further k-points of its own for the field's response): 26 s on 16 vCPUs (AMD EPYC).", "Together these used 18 vCPU-minutes."]}}